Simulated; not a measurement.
{"formula": "Lu", "space_group": "P6_3/mmc", "property": "the elastic constants, and the bulk, shear and Young's moduli", "method": {"name": "small strains, starting from the crystal as relaxed in r²SCAN+rVV10", "program": "our DFT code", "run_in": "r²SCAN+rVV10", "as_run": ["Our DFT code strained the relaxed crystal, in r²SCAN+rVV10."], "in_general": "The cell is strained slightly along each independent direction, its atoms are relaxed, and the elastic constants are read from the stresses, in the ground state's own method and magnetic order. The moduli are Hill's means for a dense polycrystal at 0 K. They say how a perfect crystal gives at first, and nothing of when it yields or breaks. Our DFT code, VASP or ABINIT gives the forces and stresses, and our own scripts fit the constants to them. Outside our DFT code they also relax the atoms, and they correct VASP's stress for its cutoff."}, "notes": ["Our DFT code strained the relaxed crystal, in r²SCAN+rVV10."], "values": {"bulk_modulus_in_GPa": 49, "shear_modulus_in_GPa": 37, "Young's_modulus_in_GPa": 89}, "structure": {"cell": {"a": 3.456, "c": 5.568}, "sites": [["Lu", "2c", "1/3", "2/3", 0.25]], "relaxed_in": "r²SCAN+rVV10", "starting_structure": "a measured one from the Crystallography Open Database"}, "notes_on_the_results": {"notes": ["Elastic constants in GPa (atoms relaxed under strains of about 2%, x along a and y in the plane of a and b): C₁₁ = 102, C₁₂ = 34.4, C₁₃ = 17.4, C₃₃ = 103, C₄₄ = 37.2.", "A polycrystal, by Hill's mean: bulk modulus 49.4 GPa, shear modulus 37.2 GPa, Young's modulus 89.2 GPa, Poisson's ratio 0.20."]}, "run_times": {"this_calculation": ["Our DFT code, r²SCAN+rVV10 relaxation in a fixed cell for the elastic constants, 5 runs (2 atoms, 8,640 k-points, spin-polarised): from 44 s (1 step) to 3.8 min (3 steps) on 16 vCPUs, summing to 11 min."]}}